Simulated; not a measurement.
{"material": "amorphous ScTaO₄ on SiGe", "family": "amorphous insulators on silicon, germanium and other cubic channels", "design": {"channel": "SiGe", "host": "Ta", "guest": "Sc", "share": 0.5, "nitrogen": 0}, "what": "one periodic stack of amorphous ScTaO₄ and SiGe(001), with two interfaces", "formula": "Sc20Ta20Ge44O96Si44", "method": "A stack is periodic, with two abrupt interfaces on SiGe(001), and has no native oxide, interlayer, hydrogen or fixed charge. The insulator has just enough extra anions to take the electrons of the faces' cut bonds. The channel is an unstrained, ordered cell of eight atoms, and not a random alloy. The insulator was melted and quenched between the faces by the learned potential PET-MAD, with every mass set to 25 u, under restraints that keep the channel whole, its back bonds free of anions, the anions apart and the film unpolarised. Then r²SCAN relaxed it for up to about eight steps at one k-point, with the channel's inner planes held, and lined up the two sides by the potentials at their atoms. The insulator's edges are medians over 6 cells of the glass alone, which PET-MAD quenched and r²SCAN relaxed. They are from PBE0 with 1/ε∞ of exact exchange, in one snapshot of PET-MAD's zero-point and 300 K vibrations. The channel's edges are HSE06's at r²SCAN's lattice, with the valence edge raised as spin–orbit coupling raises r²SCAN's. The code is our DFT code, but for the channel's lattice and spin–orbit shift and the glass's ε∞, which are VASP's.", "check_against_measurements": {"summary": "This method failed its check, against internal photoemission from one group on 12 channels and photoemission from seven groups on silicon. Between channels, a change in the insulator's conduction edge over the channel's valence edge was 0.68 eV off (root mean square), where 0.5 was allowed and predicting no change gives 0.70. A change of insulator was 0.69 eV off for electrons, against 0.64, and 0.87 for holes, against 0.92. Without silica, both were about twice as far off as predicting no change. Against internal photoemission, the conduction edges of insulators other than silica lay 0.5 eV too low on silicon, on average, and 0.5 eV too high on germanium. Barriers for holes were 0.7 eV too high on average, and Al₂O₃'s and HfO₂'s on silicon 0.9 to 2.3 eV too high. Nine of the alloy channels weren't compared, SiGe among them. The channel's gap, which the barrier for electrons subtracts, is unchecked, as are the density, the permittivity and the bonds.", "properties": {}}, "caveats": ["The potential feels no long-range field, and it sets where the ions near the interface end up, and so the interface's dipole. Melting eight pairs again in r²SCAN moved their mean barriers by up to 0.7 eV, and the standard errors leave that out.", "A stack has a gap if r²SCAN gives it over 0.3 eV at its one k-point. The others are averaged in, and the mean is unsound if they are the majority.", "By our own rule, a cell is partly crystallised if its cations' strongest Bragg peak is over half a perfect crystal's. Glassy ones have 0.15 to 0.4 of it, and some lie between.", "The hybrid's gaps of these glasses can miss those of real films by about 2 eV either way. Silica's is 9.9 eV against a measured 8.9 (Afanas'ev and Stesmans, 2000)."], "this_stack": {"electron_barrier_ev": 1.114, "hole_barrier_ev": 3.749, "r2scan_gap_at_one_k_point_ev": 0.544}, "mean_of_all_stacks": {"electron_barrier_ev": 1.382, "hole_barrier_ev": 3.479, "percent_with_a_gap": 90.0}, "partly_crystallised": false, "strongest_bragg_peak_of_the_cations": 0.209, "mean_atom_of_the_channel_faces": {"bonds_to_insulator_anions": 2.125, "bonds_to_insulator_cations": 0.0, "bonds_along_the_face": 0.0, "share_with_under_four_bonds": 0.0}, "largest_force_left_ev_angstrom": 0.058, "quench_ps": 13.8, "structure_from_learned_potential": {"lattice_angstrom": [[11.106, 0.0, 0.0], [0.0, 11.106, 0.0], [0.0, 0.0, 31.834]], "sites_fractional": [["Si", 0.9694, 0.9608, 0.4401], ["Ge", 0.265, 0.265, 0.4356], ["Si", 0.0416, 0.5291, 0.4427], ["Ge", 0.2414, 0.7508, 0.4378], ["Si", 0.5334, 0.0302, 0.4366], ["Ge", 0.7403, 0.2566, 0.4283], ["Si", 0.4808, 0.4673, 0.4414], ["Ge", 0.7646, 0.7416, 0.4472], ["Si", 0.1251, 0.3842, 0.3943], ["Ge", 0.3824, 0.1222, 0.3929], ["Si", 0.1152, 0.8749, 0.3933], ["Ge", 0.3857, 0.6245, 0.3981], ["Si", 0.6109, 0.3831, 0.3885], ["Ge", 0.8859, 0.1183, 0.3946], ["Si", 0.6291, 0.8703, 0.3975], ["Ge", 0.8879, 0.6198, 0.3964], ["Si", 0.0062, 0.2514, 0.3511], ["Ge", 0.2452, 0.0001, 0.3506], ["Si", 0.0009, 0.7471, 0.3494], ["Ge", 0.2525, 0.5058, 0.3505], ["Si", 0.5, 0.2478, 0.3474], ["Ge", 0.7463, 0.9995, 0.3506], ["Si", 0.5053, 0.7509, 0.352], ["Ge", 0.7507, 0.5055, 0.3502], ["Si", 0.1223, 0.125, 0.3053], ["Ge", 0.3778, 0.375, 0.3053], ["Si", 0.1223, 0.625, 0.3053], ["Ge", 0.3778, 0.875, 0.3053], ["Si", 0.6223, 0.125, 0.3053], ["Ge", 0.8778, 0.375, 0.3053], ["Si", 0.6223, 0.625, 0.3053], ["Ge", 0.8778, 0.875, 0.3053], ["Si", 0.0027, 0.0, 0.2617], ["Ge", 0.2472, 0.25, 0.2617], ["Si", 0.0027, 0.5, 0.2617], ["Ge", 0.2472, 0.75, 0.2617], ["Si", 0.5027, 0.0, 0.2617], ["Ge", 0.7472, 0.25, 0.2617], ["Si", 0.5027, 0.5, 0.2617], ["Ge", 0.7472, 0.75, 0.2617], ["Si", 0.1223, 0.375, 0.218], ["Ge", 0.3778, 0.125, 0.218], ["Si", 0.1223, 0.875, 0.218], ["Ge", 0.3778, 0.625, 0.218], ["Si", 0.6223, 0.375, 0.218], ["Ge", 0.8778, 0.125, 0.218], ["Si", 0.6223, 0.875, 0.218], ["Ge", 0.8778, 0.625, 0.218], ["Si", 0.0027, 0.25, 0.1744], ["Ge", 0.2472, 0.0, 0.1744], ["Si", 0.0027, 0.75, 0.1744], ["Ge", 0.2472, 0.5, 0.1744], ["Si", 0.5027, 0.25, 0.1744], ["Ge", 0.7472, 0.0, 0.1744], ["Si", 0.5027, 0.75, 0.1744], ["Ge", 0.7472, 0.5, 0.1744], ["Si", 0.1223, 0.125, 0.1308], ["Ge", 0.3778, 0.375, 0.1308], ["Si", 0.1223, 0.625, 0.1308], ["Ge", 0.3778, 0.875, 0.1308], ["Si", 0.6223, 0.125, 0.1308], ["Ge", 0.8778, 0.375, 0.1308], ["Si", 0.6223, 0.625, 0.1308], ["Ge", 0.8778, 0.875, 0.1308], ["Si", 0.0122, 0.9992, 0.0866], ["Ge", 0.2494, 0.2403, 0.0854], ["Si", 0.9987, 0.5048, 0.0864], ["Ge", 0.248, 0.746, 0.0866], ["Si", 0.5, 0.0023, 0.0862], ["Ge", 0.7528, 0.2481, 0.0862], ["Si", 0.4995, 0.5023, 0.0896], ["Ge", 0.7468, 0.7493, 0.087], ["Si", 0.1212, 0.3746, 0.0472], ["Ge", 0.3786, 0.1128, 0.0362], ["Si", 0.1279, 0.8709, 0.041], ["Ge", 0.3908, 0.6324, 0.0435], ["Si", 0.616, 0.3762, 0.0478], ["Ge", 0.9057, 0.1396, 0.0441], ["Si", 0.6234, 0.8793, 0.0449], ["Ge", 0.8717, 0.6289, 0.0398], ["Si", 0.0059, 0.276, 0.9952], ["Ge", 0.2854, 0.9352, 0.9855], ["Si", 0.9737, 0.7835, 0.0003], ["Ge", 0.2731, 0.4772, 0.0078], ["Si", 0.4851, 0.2733, 0.0022], ["Ge", 0.7755, 0.9985, 0.0112], ["Si", 0.5484, 0.7882, 0.9832], ["Ge", 0.6934, 0.5344, 0.0036], ["Ta", 0.479, 0.6326, 0.6819], ["Ta", 0.1846, 0.6377, 0.8305], ["Sc", 0.1577, 0.347, 0.9117], ["O", 0.1141, 0.9408, 0.8536], ["Ta", 0.3439, 0.4713, 0.7666], ["O", 0.0525, 0.266, 0.5463], ["O", 0.1849, 0.1919, 0.6355], ["O", 0.6554, 0.6111, 0.5611], ["O", 0.972, 0.0488, 0.5625], ["O", 0.5743, 0.6442, 0.9909], ["O", 0.8183, 0.2695, 0.8905], ["O", 0.3058, 0.1332, 0.7079], ["O", 0.7573, 0.0899, 0.7087], ["Sc", 0.9357, 0.1572, 0.8619], ["Sc", 0.5878, 0.1825, 0.5135], ["Sc", 0.2119, 0.7465, 0.7334], ["Ta", 0.8678, 0.4206, 0.7712], ["O", 0.7465, 0.8785, 0.5744], ["O", 0.484, 0.8294, 0.5546], ["O", 0.9099, 0.0205, 0.9048], ["Ta", 0.8342, 0.4082, 0.9218], ["O", 0.7132, 0.382, 0.8001], ["Ta", 0.1879, 0.2498, 0.6885], ["O", 0.1923, 0.4816, 0.8005], ["Ta", 0.7461, 0.939, 0.9173], ["O", 0.8588, 0.7957, 0.7995], ["O", 0.374, 0.5941, 0.6353], ["O", 0.3718, 0.9981, 0.6295], ["Ta", 0.7386, 0.7052, 0.76], ["O", 0.5582, 0.505, 0.4821], ["O", 0.89, 0.5554, 0.6449], ["O", 0.3393, 0.9518, 0.815], ["O", 0.9296, 0.9624, 0.7353], ["O", 0.416, 0.5015, 0.7133], ["Sc", 0.1036, 0.6035, 0.9231], ["Ta", 0.6872, 0.2457, 0.6863], ["Ta", 0.4997, 0.0386, 0.8337], ["O", 0.0254, 0.0315, 0.4799], ["O", 0.7503, 0.332, 0.4789], ["O", 0.6696, 0.9988, 0.8706], ["O", 0.2928, 0.7479, 0.8614], ["O", 0.1968, 0.4187, 0.6704], ["Ta", 0.2744, 0.9126, 0.8719], ["O", 0.7915, 0.5543, 0.7351], ["O", 0.9952, 0.4685, 0.7291], ["O", 0.8719, 0.8824, 0.984], ["O", 0.6274, 0.8328, 0.9427], ["O", 0.1571, 0.4921, 0.5805], ["Ta", 0.7886, 0.9226, 0.6922], ["O", 0.2368, 0.0501, 0.5493], ["O", 0.8889, 0.3479, 0.978], ["O", 0.2896, 0.8301, 0.4828], ["O", 0.6339, 0.9027, 0.6713], ["Sc", 0.7408, 0.9521, 0.808], ["Ta", 0.6386, 0.7768, 0.5467], ["O", 0.5554, 0.8812, 0.8181], ["O", 0.8343, 0.4635, 0.5588], ["O", 0.9532, 0.2805, 0.7919], ["O", 0.0459, 0.204, 0.7112], ["O", 0.7025, 0.4662, 0.9538], ["O", 0.5734, 0.2845, 0.7262], ["O", 0.4126, 0.0104, 0.8866], ["O", 0.0055, 0.4636, 0.4855], ["O", 0.7216, 0.0512, 0.9616], ["Ta", 0.1011, 0.1226, 0.5234], ["O", 0.198, 0.5263, 0.8764], ["O", 0.5607, 0.1577, 0.6552], ["O", 0.8791, 0.8579, 0.4572], ["O", 0.6209, 0.624, 0.6521], ["O", 0.2012, 0.1998, 0.4815], ["Ta", 0.7116, 0.4712, 0.5132], ["Ta", 0.2743, 0.4612, 0.6201], ["O", 0.3843, 0.7623, 0.7036], ["O", 0.7809, 0.1646, 0.6249], ["O", 0.9933, 0.4663, 0.9154], ["Sc", 0.4864, 0.8176, 0.763], ["O", 0.2144, 0.917, 0.9302], ["O", 0.1902, 0.9178, 0.7484], ["O", 0.1537, 0.1216, 0.7864], ["O", 0.5285, 0.4476, 0.8893], ["O", 0.2024, 0.5003, 0.9588], ["O", 0.5448, 0.2079, 0.8588], ["Sc", 0.0227, 0.9106, 0.7861], ["O", 0.383, 0.3643, 0.456], ["O", 0.6376, 0.0971, 0.7968], ["O", 0.5775, 0.6728, 0.7381], ["O", 0.7782, 0.6048, 0.4833], ["O", 0.8989, 0.048, 0.811], ["O", 0.845, 0.7516, 0.7085], ["O", 0.4054, 0.8232, 0.9768], ["Sc", 0.4792, 0.0051, 0.6749], ["O", 0.0482, 0.7024, 0.8686], ["O", 0.6844, 0.8704, 0.7518], ["Sc", 0.0126, 0.872, 0.9044], ["O", 0.632, 0.1411, 0.4485], ["O", 0.869, 0.9462, 0.6419], ["Sc", 0.6348, 0.4955, 0.8414], ["O", 0.4689, 0.427, 0.8014], ["Sc", 0.7326, 0.5214, 0.6148], ["O", 0.0876, 0.2574, 0.8619], ["Ta", 0.943, 0.6012, 0.6969], ["O", 0.0364, 0.747, 0.9553], ["Sc", 0.1309, 0.2951, 0.8018], ["Sc", 0.6191, 0.2307, 0.5972], ["O", 0.4102, 0.1541, 0.7964], ["Ta", 0.483, 0.2951, 0.9035], ["O", 0.7152, 0.1138, 0.5504], ["Sc", 0.3691, 0.933, 0.5225], ["O", 0.7791, 0.5255, 0.8791], ["O", 0.3803, 0.3683, 0.9887], ["O", 0.4822, 0.0234, 0.485], ["O", 0.5428, 0.2381, 0.9563], ["O", 0.1024, 0.734, 0.788], ["Ta", 0.294, 0.055, 0.7612], ["O", 0.8405, 0.804, 0.8939], ["O", 0.094, 0.2387, 0.9573], ["O", 0.3233, 0.6513, 0.7795], ["O", 0.2609, 0.3308, 0.7494], ["O", 0.3207, 0.2835, 0.9001], ["O", 0.8159, 0.3024, 0.7241], ["Ta", 0.8256, 0.0345, 0.589], ["Sc", 0.5693, 0.2626, 0.7868], ["Sc", 0.8659, 0.6654, 0.8491], ["O", 0.4414, 0.9711, 0.7388], ["O", 0.6901, 0.6481, 0.8144], ["O", 0.3694, 0.3335, 0.6071], ["Sc", 0.0128, 0.4368, 0.5457], ["O", 0.0899, 0.6812, 0.6945], ["O", 0.619, 0.3487, 0.5473], ["O", 0.1375, 0.6346, 0.4548], ["O", 0.9251, 0.5325, 0.8097], ["O", 0.6645, 0.8023, 0.4908], ["Sc", 0.9083, 0.1432, 0.7455], ["O", 0.6772, 0.368, 0.643], ["O", 0.4824, 0.148, 0.5619], ["Sc", 0.3314, 0.1389, 0.5988]]}, "structure_after_r2scan": {"lattice_angstrom": [[11.106, 0.0, 0.0], [0.0, 11.106, 0.0], [0.0, 0.0, 31.834]], "sites_fractional": [["Si", 0.9713, 0.9637, 0.4372], ["Ge", 0.2681, 0.2645, 0.4336], ["Si", 0.039, 0.5242, 0.4398], ["Ge", 0.236, 0.7455, 0.4358], ["Si", 0.5303, 0.0286, 0.4356], ["Ge", 0.7372, 0.2528, 0.4269], ["Si", 0.4815, 0.4654, 0.4391], ["Ge", 0.7643, 0.7484, 0.4437], ["Si", 0.1271, 0.381, 0.3936], ["Ge", 0.3819, 0.1212, 0.3919], ["Si", 0.1154, 0.8728, 0.3921], ["Ge", 0.3845, 0.624, 0.398], ["Si", 0.6122, 0.3805, 0.3875], ["Ge", 0.8851, 0.121, 0.3941], ["Si", 0.6264, 0.8693, 0.397], ["Ge", 0.8865, 0.6215, 0.3962], ["Si", 0.0062, 0.2516, 0.3502], ["Ge", 0.2448, 0.9986, 0.3496], ["Si", 0.0, 0.7463, 0.3485], ["Ge", 0.2526, 0.5048, 0.3499], ["Si", 0.4994, 0.2473, 0.3466], ["Ge", 0.7456, 0.9991, 0.3504], ["Si", 0.5037, 0.7501, 0.3512], ["Ge", 0.7513, 0.5051, 0.3495], ["Si", 0.1223, 0.125, 0.3053], ["Ge", 0.3778, 0.375, 0.3053], ["Si", 0.1223, 0.625, 0.3053], ["Ge", 0.3778, 0.875, 0.3053], ["Si", 0.6223, 0.125, 0.3053], ["Ge", 0.8778, 0.375, 0.3053], ["Si", 0.6223, 0.625, 0.3053], ["Ge", 0.8778, 0.875, 0.3053], ["Si", 0.0027, 0.0, 0.2617], ["Ge", 0.2472, 0.25, 0.2617], ["Si", 0.0027, 0.5, 0.2617], ["Ge", 0.2472, 0.75, 0.2617], ["Si", 0.5027, 0.0, 0.2617], ["Ge", 0.7472, 0.25, 0.2617], ["Si", 0.5027, 0.5, 0.2617], ["Ge", 0.7472, 0.75, 0.2617], ["Si", 0.1223, 0.375, 0.218], ["Ge", 0.3778, 0.125, 0.218], ["Si", 0.1223, 0.875, 0.218], ["Ge", 0.3778, 0.625, 0.218], ["Si", 0.6223, 0.375, 0.218], ["Ge", 0.8778, 0.125, 0.218], ["Si", 0.6223, 0.875, 0.218], ["Ge", 0.8778, 0.625, 0.218], ["Si", 0.0027, 0.25, 0.1744], ["Ge", 0.2472, 0.0, 0.1744], ["Si", 0.0027, 0.75, 0.1744], ["Ge", 0.2472, 0.5, 0.1744], ["Si", 0.5027, 0.25, 0.1744], ["Ge", 0.7472, 0.0, 0.1744], ["Si", 0.5027, 0.75, 0.1744], ["Ge", 0.7472, 0.5, 0.1744], ["Si", 0.1223, 0.125, 0.1308], ["Ge", 0.3778, 0.375, 0.1308], ["Si", 0.1223, 0.625, 0.1308], ["Ge", 0.3778, 0.875, 0.1308], ["Si", 0.6223, 0.125, 0.1308], ["Ge", 0.8778, 0.375, 0.1308], ["Si", 0.6223, 0.625, 0.1308], ["Ge", 0.8778, 0.875, 0.1308], ["Si", 0.011, 0.0011, 0.0863], ["Ge", 0.248, 0.2411, 0.0852], ["Si", 0.9985, 0.504, 0.0861], ["Ge", 0.2485, 0.7434, 0.0866], ["Si", 0.4994, 0.0013, 0.0857], ["Ge", 0.7521, 0.2499, 0.0859], ["Si", 0.4955, 0.5046, 0.0889], ["Ge", 0.7472, 0.7485, 0.0864], ["Si", 0.1234, 0.3778, 0.0459], ["Ge", 0.3774, 0.1139, 0.0355], ["Si", 0.124, 0.867, 0.0413], ["Ge", 0.3972, 0.6445, 0.0421], ["Si", 0.6134, 0.377, 0.0473], ["Ge", 0.9035, 0.1397, 0.0427], ["Si", 0.6217, 0.8768, 0.044], ["Ge", 0.8704, 0.6249, 0.038], ["Si", 0.0086, 0.2752, 0.9955], ["Ge", 0.2838, 0.9322, 0.9863], ["Si", 0.9707, 0.7819, 0.9994], ["Ge", 0.2765, 0.485, 0.0083], ["Si", 0.4814, 0.2758, 0.0016], ["Ge", 0.7737, 0.9977, 0.0104], ["Si", 0.5455, 0.7858, 0.983], ["Ge", 0.6915, 0.5313, 0.0015], ["Ta", 0.4786, 0.6387, 0.6794], ["Ta", 0.183, 0.6382, 0.8293], ["Sc", 0.1605, 0.3482, 0.9131], ["O", 0.118, 0.9443, 0.8519], ["Ta", 0.3501, 0.4738, 0.7644], ["O", 0.0559, 0.2667, 0.544], ["O", 0.1902, 0.1924, 0.6346], ["O", 0.6558, 0.6128, 0.5583], ["O", 0.9724, 0.0495, 0.5598], ["O", 0.5887, 0.6445, 0.9823], ["O", 0.8246, 0.2698, 0.8883], ["O", 0.3108, 0.1331, 0.7067], ["O", 0.767, 0.0961, 0.7056], ["Sc", 0.9422, 0.1555, 0.8616], ["Sc", 0.5886, 0.1864, 0.5121], ["Sc", 0.2058, 0.7466, 0.73], ["Ta", 0.8734, 0.4253, 0.7711], ["O", 0.7448, 0.881, 0.5731], ["O", 0.4828, 0.8283, 0.5524], ["O", 0.9127, 0.0187, 0.9028], ["Ta", 0.8374, 0.4058, 0.9212], ["O", 0.7186, 0.3864, 0.7999], ["Ta", 0.193, 0.2519, 0.6872], ["O", 0.1989, 0.484, 0.798], ["Ta", 0.7443, 0.9366, 0.917], ["O", 0.8639, 0.7979, 0.7992], ["O", 0.3755, 0.5963, 0.6333], ["O", 0.3786, 0.0023, 0.6277], ["Ta", 0.7359, 0.716, 0.7588], ["O", 0.5576, 0.5039, 0.4803], ["O", 0.8875, 0.5547, 0.6429], ["O", 0.3458, 0.9455, 0.8124], ["O", 0.94, 0.9663, 0.733], ["O", 0.4266, 0.5065, 0.7118], ["Sc", 0.1062, 0.6046, 0.9228], ["Ta", 0.6914, 0.2496, 0.6851], ["Ta", 0.5047, 0.0373, 0.8321], ["O", 0.0303, 0.0301, 0.4776], ["O", 0.746, 0.3287, 0.4777], ["O", 0.6705, 0.9967, 0.8692], ["O", 0.2938, 0.7477, 0.8589], ["O", 0.201, 0.4203, 0.6681], ["Ta", 0.2752, 0.9123, 0.8714], ["O", 0.7955, 0.5631, 0.7368], ["O", 0.9944, 0.4723, 0.7273], ["O", 0.8695, 0.8809, 0.9827], ["O", 0.6227, 0.8392, 0.9418], ["O", 0.1559, 0.495, 0.5781], ["Ta", 0.7935, 0.9271, 0.6906], ["O", 0.2385, 0.0494, 0.5476], ["O", 0.8917, 0.3444, 0.9765], ["O", 0.2842, 0.8248, 0.4811], ["O", 0.639, 0.9093, 0.6696], ["Sc", 0.7482, 0.9562, 0.8075], ["Ta", 0.6382, 0.7793, 0.5446], ["O", 0.5622, 0.8824, 0.8138], ["O", 0.8359, 0.466, 0.5565], ["O", 0.9624, 0.285, 0.7893], ["O", 0.0484, 0.2073, 0.7078], ["O", 0.7022, 0.4563, 0.9522], ["O", 0.5772, 0.2839, 0.7255], ["O", 0.4131, 0.0116, 0.8838], ["O", 0.9984, 0.4599, 0.4827], ["O", 0.7262, 0.0526, 0.96], ["Ta", 0.1038, 0.1228, 0.5209], ["O", 0.1951, 0.5257, 0.8743], ["O", 0.5644, 0.1621, 0.6543], ["O", 0.8772, 0.8649, 0.4547], ["O", 0.6216, 0.6276, 0.6502], ["O", 0.2044, 0.1999, 0.4798], ["Ta", 0.712, 0.4733, 0.5105], ["Ta", 0.2741, 0.4647, 0.6173], ["O", 0.3763, 0.7623, 0.7014], ["O", 0.7843, 0.1653, 0.6232], ["O", 0.9952, 0.4687, 0.9153], ["Sc", 0.4607, 0.8112, 0.766], ["O", 0.214, 0.9157, 0.9288], ["O", 0.193, 0.9176, 0.7474], ["O", 0.1636, 0.129, 0.785], ["O", 0.5285, 0.4474, 0.8878], ["O", 0.2054, 0.5023, 0.9577], ["O", 0.5459, 0.2076, 0.8578], ["Sc", 0.0235, 0.9093, 0.7846], ["O", 0.3853, 0.3624, 0.4546], ["O", 0.6457, 0.1006, 0.7961], ["O", 0.5757, 0.6896, 0.7372], ["O", 0.7754, 0.6054, 0.4805], ["O", 0.9067, 0.0517, 0.8088], ["O", 0.8423, 0.7539, 0.7056], ["O", 0.4051, 0.83, 0.9726], ["Sc", 0.4823, 0.0091, 0.674], ["O", 0.0503, 0.7054, 0.8672], ["O", 0.7057, 0.8846, 0.7495], ["Sc", 0.0138, 0.8721, 0.9034], ["O", 0.6303, 0.1375, 0.4477], ["O", 0.8742, 0.9469, 0.6397], ["Sc", 0.6369, 0.4994, 0.8411], ["O", 0.473, 0.4275, 0.7995], ["Sc", 0.7326, 0.5228, 0.6115], ["O", 0.091, 0.2594, 0.8617], ["Ta", 0.9387, 0.6033, 0.6946], ["O", 0.0346, 0.7472, 0.9542], ["Sc", 0.138, 0.2992, 0.8029], ["Sc", 0.6237, 0.2321, 0.5958], ["O", 0.4177, 0.1503, 0.7942], ["Ta", 0.4837, 0.2952, 0.9027], ["O", 0.7145, 0.1152, 0.5492], ["Sc", 0.3646, 0.9272, 0.5201], ["O", 0.7807, 0.5261, 0.8784], ["O", 0.3798, 0.3728, 0.9873], ["O", 0.4772, 0.0216, 0.4836], ["O", 0.5381, 0.2362, 0.9558], ["O", 0.1023, 0.7311, 0.7852], ["Ta", 0.2983, 0.0534, 0.7597], ["O", 0.8413, 0.803, 0.8932], ["O", 0.0962, 0.2373, 0.9571], ["O", 0.3268, 0.656, 0.7773], ["O", 0.2675, 0.3353, 0.7463], ["O", 0.3219, 0.2852, 0.8975], ["O", 0.8173, 0.3074, 0.7241], ["Ta", 0.8276, 0.0349, 0.5873], ["Sc", 0.5771, 0.2647, 0.7865], ["Sc", 0.8669, 0.6656, 0.8486], ["O", 0.4433, 0.9648, 0.7372], ["O", 0.6931, 0.6518, 0.8132], ["O", 0.3676, 0.3373, 0.6039], ["Sc", 0.0126, 0.437, 0.543], ["O", 0.0849, 0.6839, 0.6908], ["O", 0.6221, 0.352, 0.547], ["O", 0.1339, 0.6295, 0.4534], ["O", 0.9366, 0.5316, 0.8106], ["O", 0.6657, 0.8058, 0.489], ["Sc", 0.9149, 0.1475, 0.7437], ["O", 0.6813, 0.3702, 0.6413], ["O", 0.4843, 0.1548, 0.5605], ["Sc", 0.3334, 0.1404, 0.596]]}, "definitions": "The barrier for holes is the channel's valence edge less the insulator's, and that for electrons is the insulator's conduction edge less the channel's. By our own rule, the glass's valence edge passes over one filled level for every 20 anions, which in oxides usually puts it 0.2 to 0.7 eV under the highest, and with nitrogen can put it further. Its conduction edge passes over up to as many empty levels that are spread over fewer than ten atoms.", "run_times": ["r²SCAN and HSE06 on the channel's crystal in our DFT code (8 atoms): 40 s on 16 vCPUs (AMD EPYC).", "melt, quench and vibrations of the glass with PET-MAD, 6 runs (102 atoms): 1,487 to 1,581 s each on 4 vCPUs (AMD EPYC).", "r²SCAN relaxation of the glass in our DFT code, 6 runs (102 atoms): 207 to 460 s each on 16 vCPUs (AMD EPYC).", "levels of the glass in our DFT code, once with HSE06 and twice with dielectric-dependent PBE0, 6 runs (102 atoms): 228 to 411 s each on 16 vCPUs (AMD EPYC).", "melt and quench of the insulator on the channel with PET-MAD, 10 runs (224 atoms): 568 to 1,535 s each on 16 vCPUs (AMD EPYC, Intel Xeon).", "r²SCAN relaxation of the stack in our DFT code, 10 runs (224 atoms): 166 to 635 s each on 16 vCPUs (AMD EPYC, Intel Xeon)."]}